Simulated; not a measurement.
{"formula": "La2CoNi3P4", "space_group": "P-4m2", "property": "magnetic ground state among collinear orders", "method": {"name": "r²SCAN", "program": "dft", "known_error": "On metals of V to Ni other than oxides and halides in our tests, it told rightly whether a magnet has a net moment or is an antiferromagnet in 82 of 96, made strong magnets' net moments 14% too large on average, and gave moments to 13 of 22 that have no magnetic order. Its competing phases and elements may have used any of our builds. Put on one zero, their energies agreed within 0.13 meV per atom in nine of ten, but about one magnetic run in fifty ended in another state."}, "notes": ["The moments are spins alone, and a site's is that within a sphere whose radius is about 0.4 of its atom's shortest bond.", "A label such as Ni1 counts that element's sites, in the structure's order.", "The polarisation is averaged over about 0.1 eV.", "Moments that are too large can reverse the polarisation's sign, as they do in iron.", "r²SCAN puts the magnetic metals Cr, Fe and Co too low in energy beside many of their compounds, so one that has been made can seem unstable, most of all where that element is among its competing phases.", "In our tests r²SCAN made most magnetic metals' net moments too large, a few by over half. A weak moment can be several times too large, and even a large one may not be real."], "caution": "Some of these results are doubtful; see the notes after them.", "structure": {"cell": {"a": 4.073, "c": 9.308}, "sites": [["La", "2g", 0, 0.5, 0.2516], ["Co", "1a", 0, 0, 0], ["Ni", "1b", 0.5, 0.5, 0], ["Ni", "2g", 0, 0.5, 0.6087], ["P", "1c", 0.5, 0.5, 0.5], ["P", "1d", 0, 0, 0.5], ["P", "2g", 0, 0.5, 0.8712]], "relaxed_in": "r²SCAN", "starting_structure": "a calculated one from the Alexandria database"}, "values": {"magnetic_order": "ferromagnetic", "kind_of_order_is_decided_in_this_method": false, "net_moment_μB_per_formula_unit": 1.59, "magnetisation_T": 0.12, "site_moments_μB": {"Co": 1.4, "Ni1": 0.38, "Ni2": -0.03, "P3": 0.04}, "spin_polarisation_at_fermi_level_percent": 13, "list_of_orders": [{"order": "parallel spins", "energy_meV_per_magnetic_atom": 0}, {"order": "spins opposed in none of the Co–Co pairs at 4.07 Å and all at 9.31 Å", "energy_meV_per_magnetic_atom": 2.6}, {"order": "spins opposed in 1/4 of the Co–Co pairs at 4.07 Å and none at 9.31 Å", "energy_meV_per_magnetic_atom": 46}, {"order": "spins opposed in half of the Co–Co pairs at 4.07 Å and none at 9.31 Å", "energy_meV_per_magnetic_atom": 84}, {"order": "spins opposed in all of the Co–Co pairs at 4.07 Å and none at 9.31 Å", "energy_meV_per_magnetic_atom": 89}]}, "ground_state": {"method": "r²SCAN", "program": "dft", "energy_above_hull_meV_per_atom": 24}, "notes_on_the_results": {"notes": ["By their coarse meshes of k-points, the list's energies can be several meV off.", "The magnetic order is undecided, since the lowest states are too close to rank with confidence. One of them has opposed spins and no net moment, and the values are for another.", "This is the lowest state found from nine collinear starts. The list's distances and energies, per Co, are from rougher runs with fewer k-points, on the structure relaxed from parallel spins. With the full k-points, and relaxed only where that promised a gain, the best other state lies 2.7 meV per Co higher. The list leaves out further states, from +88 up."]}}